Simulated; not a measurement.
{"formula": "Fe3Pd2", "space_group": "P4/mmm", "property": "optical response and colour of a metal", "method": {"name": "r²SCAN", "program": "dft", "known_error": "In our tests on 21 metals, its reflectance near 633 nm missed the measured one by 4 percentage points in the median, but by 19 to 28 in copper, TiN and AuAl₂, and in an earlier test by 38 in VN."}, "notes": ["The spectrum is that of independent particles, without local fields or spin–orbit coupling. The free electrons' damping isn't calculated, but taken as 0.1 eV. The transitions between bands are smeared by 0.1 eV, and their lifetimes, which would smooth peaks and dips, are left out.", "A reflectance is a flat surface's at normal incidence, and the colour is that of its mirror reflection in daylight. They and ε are means over polarisations. The film is free-standing and has that mean ε, and the sunlight is AM1.5G. The sphere is far smaller than the wavelength, and a value for a range is a mean over photon energy.", "These are the figures of the magnetic order that is given, and can change much with that order. The plasma energy and colour can be far off if the moments are false.", "The lowest plasmon is taken as the first energy at which ε₁ rises through zero with an ε₂ under 2, or under 5 if that zero is sharp.", "The remaining notes are on the crystal's structure and ground state.", "r²SCAN puts the magnetic metals Cr, Fe and Co too low in energy beside many of their compounds, so one that has been made can seem unstable, most of all where that element is among its competing phases.", "r²SCAN can give a metal moments that are too large, or that the real one lacks, and can choose the wrong order."], "values": {"unscreened_plasma_energy_of_free_electrons_eV": 6.18, "least_unscreened_plasma_energy_over_polarisations_eV": 5.85, "polarisation_of_plasmon_and_onset": "none, as they are those of the mean ε", "lowest_plasmon_eV": null, "interband_onset_eV": null, "reflectance_percent": {"450 nm": 57, "550 nm": 58, "633 nm": 61, "650 nm": 62}, "permittivity_at_633_nm": {"ε1": -7.3, "ε2": 20}, "interband_ε2": {"0.5 eV": 37, "0.75 eV": 39, "1 eV": 27, "1.25 eV": 28, "1.5 eV": 27, "2 eV": 20, "3 eV": 14, "5 eV": 6.0}, "plasmonic_quality_−ε1/ε2_at_633_nm": 0.35, "colour_CIELAB": {"L*": 81, "a*": 2, "b*": 2, "C*": 3}, "sunlight_absorbed_by_an_opaque_piece_percent": 35, "daylight_through_a_10_nm_film_percent": 23, "width_of_hyperbolic_range_eV": 0.0, "absorption_of_a_small_sphere_in_water_um2_per_um3": {"400 to 700 nm": 15, "700 to 1350 nm": 4.7}, "mean_interband_ε2_from_800_to_2500_nm": 31}, "structure": {"cell": {"a": 2.739, "c": 17.825}, "sites": [["Fe", "1a", 0, 0, 0], ["Fe", "1d", 0.5, 0.5, 0.5], ["Fe", "2g", 0, 0, 0.2071], ["Fe", "2g", 0, 0, 0.4123], ["Pd", "2h", 0.5, 0.5, 0.1031], ["Pd", "2h", 0.5, 0.5, 0.3119]], "relaxed_in": "r²SCAN", "starting_structure": "a guess, made by putting other elements into another crystal's structure, and relaxing or resizing it with learned potentials"}, "ground_state": {"method": "r²SCAN", "program": "dft", "energy_above_hull_meV_per_atom": 13, "magnetic_order": "ferromagnetic"}, "notes_on_the_results": {"notes": ["The free electrons' plasma energy is 6.18 eV (6.3 across c and 5.9 along c). The mean ε₁ first rises through zero at 9.50 eV, but with an ε₂ of 2.2 that is too damped to count as a plasmon. With such a loss a zero counts only if its width is under a fifth of its energy, and this one's width is 8.56 eV. The mean ε has no plasmon up to 24 eV.", "The mean ε₂ of the transitions between bands is already over 1 at 0.3 eV, the lowest energy that is looked at, so no onset is given.", "At 633 nm, depending on the polarisation, it reflects 64% across c and 56% along c, a contrast of 8 points.", "The absorption of a small sphere of it in water has no strong, clear peak between 0.5 and 5 eV, but rises to 88 μm² per μm³ by 5 eV. The sphere's plasmon needs ε₁ near −3.5 and a small ε₂."]}, "run_times": {"this_property": ["r²SCAN single point with independent-particle optics (10 atoms, 676 k-points, 93 empty bands, spin-polarised): 43 min on 16 vCPUs (AMD EPYC)."]}}